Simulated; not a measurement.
{"formula": "Ni9In2Sb", "space_group": "P4/mmm", "property": "relaxed structure and formation energy", "method": {"name": "r²SCAN", "program": "dft", "known_error": "On magnetic metals in our tests, it missed measured formation enthalpies by 0.08 eV per atom and volumes by 2% on average. Its competing phases and elements may have used any of our builds. Put on one zero, their energies agreed within 0.13 meV per atom in nine of ten, but about one magnetic run in fifty ended in another state."}, "notes": ["A learned potential took the relaxation's first steps, and DFT finished it. No distortion of lower symmetry was looked for, except any that an order of spins or orbitals brings, so the crystal may be unstable against one.", "The values with spin–orbit coupling rest on a further run, with no atom moved and the spins started along c. All the others leave it out.", "The hull is built from a list of measured and predicted phases of these elements, in the same method. Most of those were relaxed by a learned potential and then loosely by DFT, which in a few left the potential's cell as it was.", "In our tests the cohesive energies of 22 transition metals missed by 0.4 eV per atom on average, and a compound carries its elements' errors in proportion.", "The states at the Fermi level are averaged over about 0.1 eV.", "A label such as Ni1 counts that element's sites, in the structure's order.", "Our list of phases has no other structure of this formula, so none was compared."], "caution": "Some of these results are doubtful; see the notes after them.", "structure": {"cell": {"a": 3.691, "c": 11.095}, "sites": [["Ni", "1a", 0, 0, 0], ["Ni", "2e", 0, 0.5, 0.5], ["Ni", "2g", 0, 0, 0.3317], ["Ni", "4i", 0, 0.5, 0.1643], ["In", "2h", 0.5, 0.5, 0.3336], ["Sb", "1c", 0.5, 0.5, 0]], "relaxed_in": "r²SCAN", "before_relaxation": {"source": "a calculated one from the Alexandria database", "space_group": "P4/mmm", "cell": {"a": 3.733, "c": 11.23}, "sites": [["Ni", "1a", 0, 0, 0], ["Ni", "2e", 0, 0.5, 0.5], ["Ni", "2g", 0, 0, 0.3308], ["Ni", "4i", 0, 0.5, 0.1638], ["In", "2h", 0.5, 0.5, 0.334], ["Sb", "1c", 0.5, 0.5, 0]]}}, "values": {"formation_energy_eV_per_atom": -0.073, "energy_above_hull_meV_per_atom": 50, "cohesive_energy_eV_per_atom": 4.17, "band_gap_eV": 0.0, "states_at_fermi_level_per_eV_per_atom": 0.57, "unenhanced_sommerfeld_coefficient_mJ_per_K2_per_mol_of_atoms": 1.34, "density_g_per_cm3": 9.67, "volume_Å3_per_atom": 12.59, "magnetic_order": "antiferromagnetic", "kind_of_order_is_decided_in_this_method": false, "net_moment_μB_per_formula_unit": 0.0, "formation_energy_with_spin_orbit_eV_per_atom": -0.073, "band_gap_with_spin_orbit_eV": 0.0, "states_at_fermi_level_with_spin_orbit_per_eV_per_atom": 0.57, "dimensions_of_bonding": 3, "is_polar": false, "nearest_neighbours_Å": {"Ni–Ni": 2.59, "Ni–Sb": 2.59, "Ni–In": 2.61}, "neighbours": {"Ni1": "8 Ni at 2.59 Å and 4 Sb at 2.61 Å [cuboctahedron]", "Ni2": "8 Ni (4 at 2.61 and 4 at 2.63 Å) and 4 In at 2.61 Å [cuboctahedron]", "Ni3": "4 In at 2.61 Å and 8 Ni (4 at 2.62 and 4 at 2.63 Å) [cuboctahedron]", "Ni4": "8 Ni (2 at 2.59, 4 at 2.61 and 2 at 2.62 Å), 2 Sb at 2.59 Å and 2 In at 2.63 Å [cuboctahedron]", "In": "12 Ni (8 at 2.61 and 4 at 2.63 Å) [cuboctahedron]", "Sb": "12 Ni (8 at 2.59 and 4 at 2.61 Å) [cuboctahedron]"}, "shortest_distances_of_other_pairs_Å": {"In–In": 3.69, "Sb–Sb": 3.69, "In–Sb": 3.7}, "lowest_mixture_of_other_formulas": [{"formula": "Ni", "share_of_atoms": 0.484}, {"formula": "Ni6In5Sb", "space_group": "P-6m2", "share_of_atoms": 0.344, "formation_energy_eV_per_atom": -0.24, "structure_is_from": "our own calculations"}, {"formula": "Ni12In3Sb7", "space_group": "P1", "share_of_atoms": 0.172, "formation_energy_eV_per_atom": -0.235, "structure_is_from": "our own calculations"}], "energy_above_that_mixture_meV_per_atom": 50}, "notes_on_the_results": {"notes": ["The formation energy is relative to ferromagnetic fcc Ni, tetragonal In and rhombohedral Sb.", "The relaxed crystal is itself among the listed phases, one from Alexandria.", "The magnetic order is undecided, since the lowest states are too close to rank with confidence. DFT often gives a metal weak moments that the real one lacks, so this one's may not be real."]}, "run_times": {"relaxation_and_ground_state": ["The learned potential PET-OMat, first guess at the structure, which DFT may not use (12 atoms): 9 s on 4 vCPUs (AMD EPYC).", "r²SCAN single point, 8 runs (12 atoms): from 10 s (196 k-points, light settings) to 27 s (196 k-points, spin-polarised, light settings) on 4 vCPUs (AMD EPYC), summing to 2.6 min.", "r²SCAN single point, 7 runs (spin-polarised): from 16 s (12 atoms, 588 k-points) to 59 s (24 atoms, 100 k-points, light settings) on 16 vCPUs (AMD EPYC), summing to 3.9 min.", "r²SCAN relaxation (12 atoms, 256 k-points, spin-polarised, 5 steps): 20 s on 16 vCPUs (AMD EPYC).", "r²SCAN single point (12 atoms, 196 k-points, spin-polarised, light settings): 2.5 min on 4 vCPUs (AMD EPYC).", "r²SCAN single point, 4 runs (24 atoms, spin-polarised, light settings): from 1.9 min (128 k-points) to 2.7 min (100 k-points) on 16 vCPUs (AMD EPYC), summing to 9.1 min.", "r²SCAN single point with band energies (24 atoms, 392 k-points, bands at 96 k-points, spin-polarised): 88 s on 16 vCPUs (AMD EPYC).", "r²SCAN single point with density of states (24 atoms, 98 k-points, 784-point k-mesh for the density of states, spin-polarised): 40 s on 16 vCPUs (AMD EPYC).", "r²SCAN+SOC single point with density of states (24 atoms, 98 k-points, 784-point k-mesh for the density of states): 3.0 min on 16 vCPUs (AMD EPYC).", "Together these used 5.3 vCPU-hours."]}}